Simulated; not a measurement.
{"formula": "Zn2SiO4", "space_group": "R-3", "property": "relaxed structure and ground state", "method": {"name": "r²SCAN+rVV10", "program": "dft", "in_general": "The crystal is relaxed with density functional theory in a plane-wave PAW code, using r²SCAN+rVV10, with spin. That is r²SCAN, a meta-GGA functional, with the nonlocal rVV10 term for dispersion forces. DFT starts from a learned potential's guess (PET-MAD or PET-OMat) where that lies near the starting structure, and from the starting structure too where the guess goes far. A few collinear magnetic orders are tried wherever a moment survives, and the relaxation keeps the starting symmetry unless such an order lowers it. All this is at 0 K, for perfectly ordered crystals, without zero-point energy, spin–orbit coupling or a Hubbard U."}, "structure": {"cell": {"a": 13.901, "c": 9.269}, "sites": [["Zn", "18f", 0.0184, 0.2098, 0.0845], ["Zn", "18f", 0.023, 0.2151, 0.4185], ["Si", "18f", 0.0164, 0.212, 0.7503], ["O", "18f", 0.0041, 0.3226, 0.7489], ["O", "18f", 0.0778, 0.2058, 0.8965], ["O", "18f", 0.0832, 0.2087, 0.6065], ["O", "18f", 0.1057, 0.2158, 0.2505]], "relaxed_in": "r²SCAN+rVV10", "starting_structure": "a measured one from the Crystallography Open Database", "before_relaxation": {"space_group": "R-3", "cell": {"a": 13.948, "c": 9.315}, "sites": [["Zn", "18f", 0.0174, 0.2091, 0.0846], ["Zn", "18f", 0.0231, 0.215, 0.4186], ["Si", "18f", 0.0161, 0.2116, 0.7506], ["O", "18f", 0.0042, 0.322, 0.751], ["O", "18f", 0.0773, 0.2056, 0.8964], ["O", "18f", 0.0836, 0.2092, 0.6074], ["O", "18f", 0.106, 0.2164, 0.2505]]}}, "values": {"volume_Å3_per_atom": 12.31, "density_g_per_cm3": 4.29, "formation_energy_eV_per_atom": -2.289, "cohesive_energy_eV_per_atom": 5.09, "band_gap_eV": 3.45, "least_direct_gap_eV": 3.45, "magnetic_order": "none"}, "measured": ["Measured at an unlisted temperature: a = 13.948 Å and c = 9.315 Å (Klaska et al., Acta Crystallographica B, 1978; COD 9007627). The relaxed volume is 1.2% smaller. In the measured cell, the relaxed fractional coordinates put every atom within 0.03 Å of its measured place."], "notes_on_the_results": {"notes": ["Relaxed Zn₂SiO₄: space group R-3, 42 atoms in the primitive cell, 12.31 Å³ per atom, 4.29 g/cm³", "Neighbours: Zn1 and Zn2 have 4 O at 1.93 to 1.97 Å [ZnO₄ tetrahedron, angles 103 to 117°]. Si has 4 O (2 at 1.63 and 2 at 1.64 Å) [SiO₄ tetrahedron]. O1, O2, O3 and O4 have 1 Si at 1.63 to 1.64 Å and 2 Zn at 1.93 to 1.97 Å. The shortest Zn–Si distance is 3.08 Å and Zn–Zn 3.10 Å.", "Formation energy: −2.289 eV per atom, from hcp Zn (space group P6_3/mmc), Si (space group Fd-3m) and O₂ molecules.", "Cohesive energy: 5.09 eV per atom, from free atoms. The elements' own are Zn 1.68, Si 4.82, O 2.85. The calculated values leave out spin–orbit coupling, which hardly changes the cohesive energy of this crystal, though the value then rounds to 5.08. That estimate has only the changes in the elements' own cohesive energies.", "Magnetism: no moments survive from a start with parallel spins.", "Band gap (r²SCAN+rVV10): 3.45 eV, direct, at Γ."]}, "run_times": {"this_calculation": ["The learned potential PET-MAD, first guess at the structure, which DFT may not use (42 atoms): 16 s on 4 vCPUs (AMD EPYC).", "r²SCAN+rVV10 single point, 2 runs (42 atoms): 7 s (3×3×3 k-mesh, spin-polarised) and 13 s (100 k-points) on 16 vCPUs (AMD EPYC).", "r²SCAN+rVV10 relaxation (42 atoms, 3×3×3 k-mesh, 5 steps): 10 s on 16 vCPUs (AMD EPYC).", "r²SCAN+rVV10 single point with band energies, 2 runs (42 atoms, 3×3×3 k-mesh): 6 s (bands at 3 k-points) and 21 s (bands at 47 k-points) on 16 vCPUs (AMD EPYC).", "Together these used 16 vCPU-minutes."]}}